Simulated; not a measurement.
{"formula": "SrCa2SnN", "space_group": "P4/mmm", "property": "Bader charges", "method": {"name": "r²SCAN+rVV10, with Bader's analysis of the density", "program": "our DFT code", "known_error": "In our tests on over 100 crystals, our DFT code's and VASP's mean charges of an element differed by 0.01 e in the median, and by about 0.3 e at most, in perchlorates, where our DFT code's match a calculation with all the electrons."}, "notes": ["A Bader charge is not an oxidation state: in a salt it's usually smaller, and in an alloy it also counts how the atoms share the space.", "Our own script averages the atoms' charges, and gives any maximum of the density on a bond between two like atoms of a non-metal or metalloid to those atoms.", "Electrons between the atoms, as in an electride, count as an atom's unless the density has a maximum there.", "The values leave out spin–orbit coupling."], "caution": "The crystal's structure or ground state is in some doubt; see the notes after the results.", "structure": {"cell": {"a": 4.879, "c": 5.219}, "sites": [["Sr", "1a", 0, 0, 0], ["Ca", "2e", 0, 0.5, 0.5], ["Sn", "1c", 0.5, 0.5, 0], ["N", "1b", 0, 0, 0.5]], "relaxed_in": "r²SCAN+rVV10", "starting_structure": "a calculated one from the Alexandria database"}, "values": {"mean_charges_e": {"Sr": 1.32, "Ca": 1.37, "Sn": -2.06, "N": -2.0}, "mean_basin_volumes_Å3": {"Sr": 19.4, "Ca": 15.1, "Sn": 54.2, "N": 20.6}}, "ground_state": {"method": "r²SCAN+rVV10", "program": "our DFT code", "energy_above_hull_meV_per_atom": 27, "magnetic_order": "ferromagnetic", "kind_of_order_is_decided_in_this_method": false}, "notes_on_the_results": {"notes": ["The remaining notes are on the crystal's structure and ground state.", "The magnetic order is undecided, since the lowest states are too close to rank with confidence. DFT often gives a metal weak moments that the real one lacks, so this one's may not be real."]}, "run_times": {"this_property": ["Our DFT code, r²SCAN+rVV10 single point with Bader charges (5 atoms, 686 k-points, spin-polarised): 43 s on 4 vCPUs (AMD EPYC)."]}}